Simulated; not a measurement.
{"material": "amorphous Si₆₀C₄₀ at 2.417 g/cm³", "nominal_atomic_percent": {"C": 40.0, "Si": 60.0}, "how_its_cells_were_made": "Learned potentials (NEPs) cooled 6 melts of about 100 atoms (starting temperature 3200 to 3600 K) at 7.2 to 500 K/ps, at the stated density. Of several coolings of each, the amorphous one of lowest energy was annealed by the learned potential PET-MAD. The amorphous ones were 1 from NEP89 and 5 from the NEP fitted to PBEsol. VASP, in r²SCAN+rVV10 without spin, then relaxed each glass's atoms at 0 K. Springs hindered gas molecules from forming while it was hot. The density is an input. So fast a quench leaves far more dangling bonds than a real film has, and the composition may really crystallise or unmix.", "cell": "Number 2 of 6. One cell's values scatter about the glass's.", "atoms_in_the_cell": {"C": 40, "Si": 60}, "structure": {"method": "A learned potential's quench, last relaxed in r²SCAN+rVV10 by our DFT code.", "cubic_cell_side_angstrom": 11.416, "positions_angstrom": {"C": [[11.38, 7.33, 5.5], [2.92, 7.01, 6.3], [1.11, 3.52, 9.35], [8.29, 0.34, 11.38], [2.91, 6.53, 9.22], [10.04, 10.2, 9.85], [0.36, 5.88, 7.98], [9.69, 7.42, 9.5], [6.77, 2.75, 8.17], [4.92, 0.69, 6.56], [7.04, 3.99, 5.18], [9.94, 8.78, 1.04], [3.75, 1.82, 8.66], [7.17, 9.12, 10.78], [2.37, 1.02, 11.2], [7.88, 3.15, 0.34], [6.94, 9.99, 5.61], [9.51, 4.33, 9.36], [9.69, 5.57, 0.75], [7.34, 5.95, 10.36], [0.11, 6.87, 2.65], [9.25, 3.21, 6.47], [9.97, 4.8, 4.02], [9.02, 8.65, 4.12], [7.38, 11.13, 8.36], [6.34, 9.48, 2.63], [6.96, 8.31, 8.16], [0.98, 0.41, 8.71], [2.79, 4.24, 6.78], [0.74, 6.58, 11.2], [10.91, 2.24, 0.39], [1.08, 8.84, 8.05], [5.88, 7.35, 5.19], [4.22, 10.02, 9.13], [9.67, 9.27, 6.98], [5.54, 5.6, 7.72], [2.03, 9.46, 10.74], [9.76, 1.7, 8.91], [5.14, 11.13, 0.35], [8.66, 6.34, 6.66]], "Si": [[1.52, 10.59, 7.3], [6.75, 4.52, 3.31], [7.79, 7.6, 9.75], [6.21, 9.65, 0.86], [4.9, 1.13, 1.71], [9.69, 7.73, 2.64], [2.94, 2.38, 0.93], [6.32, 3.29, 1.26], [7.97, 2.22, 5.4], [8.54, 4.72, 10.93], [1.03, 4.15, 7.51], [4.49, 4.0, 11.3], [5.79, 5.72, 9.63], [10.33, 7.22, 11.26], [5.26, 10.63, 5.51], [8.87, 0.23, 9.5], [10.78, 2.98, 9.94], [4.15, 8.26, 5.57], [0.61, 3.24, 1.67], [7.11, 8.78, 4.24], [6.7, 1.08, 7.19], [1.26, 5.67, 9.61], [6.19, 9.73, 9.16], [2.6, 8.59, 9.16], [0.11, 5.56, 1.25], [2.72, 5.43, 5.19], [9.9, 5.91, 8.36], [9.91, 10.46, 3.93], [0.42, 10.7, 10.15], [6.76, 6.9, 6.95], [3.79, 0.03, 7.88], [5.16, 5.81, 4.38], [0.57, 0.6, 0.52], [9.06, 1.84, 0.91], [1.95, 7.92, 0.42], [10.46, 8.89, 8.62], [11.09, 2.8, 6.17], [8.9, 5.56, 2.55], [7.85, 9.71, 7.17], [10.77, 3.03, 3.8], [1.07, 7.33, 6.9], [10.96, 1.0, 7.65], [1.49, 8.25, 2.69], [3.65, 5.85, 7.6], [0.1, 6.05, 4.28], [2.06, 1.84, 9.49], [11.34, 9.99, 1.99], [8.88, 9.89, 11.33], [5.98, 3.93, 6.88], [8.68, 3.06, 8.26], [3.47, 10.79, 10.81], [3.95, 6.41, 10.81], [8.79, 4.78, 5.58], [5.46, 10.92, 3.26], [10.73, 10.63, 6.17], [9.68, 7.83, 5.79], [3.99, 2.7, 6.97], [5.4, 2.43, 9.54], [9.08, 1.32, 3.39], [6.51, 1.01, 11.17]]}}, "density": {"method": "It's an input.", "g_per_cm3": 2.42}, "pressure": {"method": "The static pressure at that density, in r²SCAN+rVV10 by our DFT code.", "known_error": "It was within 1.5 GPa of VASP's in 19 films. It depends on the quench, and isn't a prediction of a deposited film's stress.", "gpa": -8.0}, "thermal_conductivity": {"method": "Calculated by the harmonic theory of Allen and Feldman, in r²SCAN+rVV10 without spin, by our plane-wave PAW DFT code. That relaxed the cell's atoms again at its volume, to 0.003 eV/Å, and found its force constants by perturbation theory, at 500 eV and the k-point (¼, ¼, ¼). They were interpolated to 4×4×4 wavevectors, with the long-ranged forces of the Born charges. A mode's diffusivity sums its couplings to the others by the heat flux, and we gave that sum's delta function a Gaussian's standard deviation of 1.4 meV, which is four spacings of the lower half of the modes. The modes have Bose–Einstein statistics, and the structure is frozen at every temperature. Anharmonicity, the long free paths of sound waves, any electrons' heat and a film's interfaces are left out.", "known_error": "It failed its check, and can read far too low. For 17 films of silicon nitride, silicon and carbon at room temperature, it gave a median 0.7 of the measured value, and 0.4 to 1.0 for eight in ten. It told them apart no better than one constant does. Hydrogenated silicon came out at a third of the measured value, and a bulk diamond-like carbon at under a tenth. Three carbon films read 0.8 to 1.5 at room temperature, and 0.4 to 0.9 at 100 K.", "cautions": ["Some of these results are doubtful; see the notes after them."], "at_300_k_w_per_m_k": 0.889, "along_x_y_and_z_at_300_k_w_per_m_k": [0.827, 0.953, 0.889], "by_temperature_w_per_m_k": {"100 K": 0.41, "150 K": 0.612, "200 K": 0.744, "250 K": 0.83, "300 K": 0.889, "400 K": 0.96, "500 K": 0.999, "600 K": 1.02}, "notes_on_the_results": {"cautions": ["In this cell, halving or doubling the Gaussian changes the value at 100 K by 16%."]}}, "dielectric_response": {"method": "Perturbation theory in r²SCAN+rVV10 by our DFT code, on a shifted 2×2×2 mesh, with the ions' part from the harmonic modes at Γ. One soft mode can dominate that part in a cell.", "known_error": "These weren't checked against measurements, and defect levels in a quenched cell's gap can inflate them. In 16 cells the electronic constant was a median 7% above that of a method in VASP, and the static one 11%.", "electronic_dielectric_constant": 11.5, "static_dielectric_constant": 17.0, "mean_born_charges_e": {"C": -3.05, "Si": 2.03}}, "notes_on_the_results": {"remarks": ["The cells that count have small voids, as 2% of their volume lies over 2.5 Å from any atom."]}, "run_times": ["r²SCAN+rVV10 relaxation, perturbation theory with a field and Allen–Feldman sums in our DFT code (100 atoms): 639 s on 16 vCPUs (AMD EPYC)."]}